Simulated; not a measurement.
{"formula": "In3PaBr7", "space_group": "Cm", "property": "orbital make-up of the electronic states", "method": {"name": "r²SCAN+rVV10, with Löwdin's projections of the states", "program": "our DFT code", "known_error": "In our tests on 61 crystals, our DFT code and VASP agreed within 0.05 eV on a centre and 1 point on a share nine times in ten, but another choice of orbitals often changes a share by 10 to 60% of itself, and typically moves a centre by 0.1 eV, or by 0.3 for an early metal's d and 0.7 for a metal's p."}, "notes": ["Our DFT code projects the states on free atoms' orbitals, made orthogonal by Löwdin's method, and our own script averages over energy, so counts and shares are approximate.", "A shell's centre is the mean energy of the middle 80% of its filled states, over all its element's atoms, and its marks are the means around their 10% and 90% points. Its count includes its share of the bonds, so a formally empty shell has one too.", "Energies are from the valence-band top, and states are counted down to −12 eV, or −17 for In 5s, In 5p, Pa 6d and Br 4p. A shell may have gaps between its marks, so its centre is a mean and needn't be a level. Weight in a distant band can pull a mark far out, and the centre too.", "In reality the 5f states of Pa are much changed by spin–orbit coupling and by correlation, which are left out, so their figures are only a rough guide.", "The shares of the highest filled and the lowest empty state are means over any states that are degenerate with them. Those within 0.3 eV can differ, since a flatter band nearby can outweigh that state.", "The rest of the states lies in shells that aren't named, such as most elements' outer s, or in no orbital, as between the atoms. Most metals' empty p shells aren't projected on, so their neighbours' counts and shares take in part of that weight.", "The d shell of Pa is wide enough to take in part of the neighbours' states, so its weight in the filled states can be too high.", "These states are calculated without spin–orbit coupling, which would split Br 4p and In 5p.", "The remaining notes are on the crystal's structure and ground state.", "Few compounds of Pa have been made, so a missing competing phase is likelier than usual.", "A partly filled 5f shell has several states in r²SCAN, and a calculation can end in one that is up to 0.1 eV per atom above the lowest, with another gap and another ranking of the magnetic orders.", "r²SCAN puts the filled 5f levels of protactinium too high and the empty ones too low, so the real gap may be much wider than r²SCAN's, as it was by 1.5 to 2 eV in our tests of three dioxides.", "With spin–orbit coupling a gap in r²SCAN+rVV10 is usually too narrow, so it needn't be nearer the real one than the gap without.", "r²SCAN+rVV10 can choose the wrong magnetic order, or give one to a crystal that really has none."], "caution": "The crystal's structure or ground state is in some doubt; see the notes after the results.", "values": {"filled_shells": {"In 5s": {"electrons_per_atom": 1.9, "centre_eV": -3.28, "lower_mark_eV": -5.7, "upper_mark_eV": -1.1}, "In 5p": {"electrons_per_atom": 0.9, "centre_eV": null, "lower_mark_eV": null, "upper_mark_eV": -2.1}, "Pa 6d": {"electrons_per_atom": 2.2, "centre_eV": null, "lower_mark_eV": null, "upper_mark_eV": -2.8}, "Pa 5f": {"electrons_per_atom": 1.8, "centre_eV": -1.18, "lower_mark_eV": -3.6, "upper_mark_eV": 0.0}, "Br 4p": {"electrons_per_atom": 5.3, "centre_eV": -3.37, "lower_mark_eV": -4.9, "upper_mark_eV": -2.0}}, "shares_within_0.3_eV_of_the_valence_band_top_percent": {"Pa 5f": 95, "Br 4p": 3, "In 5p": 1, "the rest": 1}, "shares_within_0.3_eV_of_the_conduction_band_bottom_percent": {"Pa 5f": 87, "Br 4p": 7, "In 5p": 3, "Pa 6d": 2, "the rest": 2}, "shares_of_the_highest_filled_state_percent": {"Pa 5f": 94, "Br 4p": 4, "In 5s": 1, "the rest": 1}, "shares_of_the_lowest_empty_state_percent": {"Pa 5f": 87, "In 5p": 5, "Br 4p": 4, "the rest": 4}, "other_spins_edge_below_the_valence_band_top_eV": 0.85, "other_spins_edge_above_the_conduction_band_bottom_eV": 0.53, "top_and_bottom_have_opposite_spins": false}, "structure": {"cell": {"a": 11.278, "b": 9.477, "c": 9.207, "beta": 128.93}, "sites": [["In", "2a", 0, 0, 0], ["In", "4b", 0.0089, 0.3071, 0.3906], ["Pa", "2a", 0.4235, 0, 0.8329], ["Br", "2a", 0.0973, 0, 0.4582], ["Br", "2a", 0.2534, 0, -0.0435], ["Br", "2a", 0.6451, 0, 0.7848], ["Br", "4b", 0.1225, 0.3156, 0.1483], ["Br", "4b", 0.3636, 0.2777, 0.6638]], "relaxed_in": "r²SCAN+rVV10", "starting_structure": "a calculated one from the Alexandria database"}, "ground_state": {"method": "r²SCAN+rVV10", "program": "our DFT code", "energy_above_hull_meV_per_atom": 43, "magnetic_order": "ferromagnetic", "kind_of_order_is_decided_in_this_method": false}, "notes_on_the_results": {"notes": ["Part of In 5p lies far down, among the s bands, which pull its lower mark down to −15.5 eV, and can pull its centre too, which comes out at −5.24 eV, so neither is given as a value.", "Part of Pa 6d lies far down, among the s bands, which pull its lower mark down to −15.6 eV, and can pull its centre too, which comes out at −5.66 eV, so neither is given as a value.", "The remaining notes are on the crystal's structure and ground state.", "The ground state's moments on protactinium are the spins alone, without the orbital moments that spin–orbit coupling brings. The real moments on protactinium, and their order, may be quite different, or they may vanish.", "The magnetic order is undecided, since the lowest states are too close to rank with confidence. The spins lie 7.4 Å or more apart and hardly couple, so they would be paramagnetic at all but the lowest temperatures."]}, "run_times": {"this_property": ["Our DFT code, r²SCAN+rVV10 single point with density of states (11 atoms, 4×4×4 k-mesh, 9×9×9 k-mesh for the density of states, spin-polarised): 2.7 min on 16 vCPUs (Intel Xeon)."]}}